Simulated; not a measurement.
{"formula": "KCuVCl5", "space_group": "C2/c", "property": "magnetocrystalline anisotropy and orbital moments", "method": {"name": "r²SCAN with spin–orbit coupling, in the projected form, by second variation, without the spins' canting", "program": "dft", "known_error": "Our tests hardly cover such a crystal, and so don't give its error. r²SCAN has no unique form for spins that can tilt. On 60 random magnets with small cells, in the DFT code but with older PAW data and coarser k-meshes, the spin–orbit part in its multicollinear form, which we trust less, differed from the projected form's by a median of 21%, and had the other sign for 6."}, "notes": ["The anisotropy is for 0 K, and includes the dipolar energy. We haven't tested the orbital moments against measurements.", "The remaining notes are on the crystal's structure and ground state.", "r²SCAN binds monovalent Cu in halides too weakly against divalent Cu and the metal, by 0.3 to 0.5 eV for each Cu atom in our tests against measurement. So it makes the real CuCl, CuBr and CuI unstable, and halides with less Cu too stable.", "In our tests on five chlorides and bromides, the gap in r²SCAN with a U was up to 1.5 eV too narrow.", "r²SCAN+U can choose the wrong magnetic order, or give one to a crystal that really has none."], "caution": "Some of these results are doubtful; see the notes after them.", "structure": {"cell": {"a": 8.152, "b": 11.164, "c": 9.15, "beta": 111.08}, "sites": [["K", "4e", 0, 0.3473, 0.25], ["Cu", "4e", 0, 0.6853, 0.25], ["V", "4a", 0, 0, 0], ["Cl", "4e", 0, 0.0734, 0.25], ["Cl", "8f", 0.1028, 0.1952, 0.5985], ["Cl", "8f", 0.2004, 0.4317, 0.94]], "relaxed_in": "r²SCAN+U (U = 1 eV on V)", "starting_structure": "a calculated one from the Alexandria database"}, "values": {"anisotropy_constant_MJ_per_m3": 0.038, "anisotropy_energy_meV_per_magnetic_atom": 0.046, "easy_axis": "[1 0 0.61]", "hard_axis": "[1 0 −2]", "direction_is_clear_of_the_known_error": false, "spin_magnetisation_T": 0.12, "orbital_moments_μB": {"spins along [1 0 0.61]": {"Cu": 0.024, "V": -0.035}, "spins along b": {"Cu": 0.022, "V": -0.033}}}, "ground_state": {"method": "r²SCAN+U", "program": "dft", "energy_above_hull_meV_per_atom": 16, "magnetic_order": "ferromagnetic"}, "notes_on_the_results": {"notes": ["These values may be far off, even in sign, since it is an insulator whose V has 2 of one spin's d orbitals, and none of the other's, over 80% full.", "Spin–orbit coupling is added to the collinear state by second variation. In r²SCAN the spin moments within atomic spheres are Cu −0.13, V 1.87 μB. This calculation leaves out the U, so its moments and gap differ from the ground state's. Without spin–orbit coupling, and on a rough k-mesh, the gap is about 0.2 eV.", "The easiest direction comes out as [1 0 0.61]. Spins along b cost 0.046 meV per magnetic atom more, and along [1 0 −2], the hardest, 0.132. The barrier between the first two is K = 0.0377 MJ/m³, to within about 0.0006 from the k-points and their smearing. K is less than semilocal functionals usually miss by in an insulator, so which direction is easier isn't settled.", "In meV per magnetic atom, the energy along b less that along [1 0 0.61] is made of +0.045 from spin–orbit coupling in second variation and +0.000 from the dipolar fields between the atoms (without a sample's shape). Half the change in each element's spin–orbit energy is K +0.000, Cu +0.019, V +0.021, Cl +0.005. That splits what two elements cause together equally between them, and would add up to the first part if second order were exact.", "Orbital moments are means over a site's atoms, projected on orthogonalised (Löwdin) atomic orbitals, in second variation, and positive where parallel to the atom's spin.", "The anisotropy field 2|K|/M would be 0.79 T and the hardness 1.81, but no field, magnetic hardness or energy product is given as a value, since K's sign isn't settled.", "The dipolar part is summed over the spin density of the run without spin–orbit coupling. It leaves out each atom's field on itself, taking an atom to be all the points that lie nearest to it. With touching spheres as the atoms, it would be +0.001 meV per magnetic atom, in place of +0.000.", "In its projected form, r²SCAN sees the spin density only along the direction that is being tested, so a tilt of the spins away from that direction has no exchange field. Symmetry lets the spins cant when they lie along some of these directions. The projected form leaves out the energy of that canting, which can exceed the whole anisotropy, and reverse its sign. Second variation in the multicollinear form, which includes canting but can also give an ion a false anisotropy, above all one of spin ½, would make the whole energy along b less that along [1 0 0.61] +0.025 meV per magnetic atom, in place of +0.046, and [304] the easiest direction.", "The finest k-mesh has 360 points, with a smearing of 0.05 eV. The directions are compared by their free energies at that smearing. The PAW data and the cutoff, of 495 eV, are the defaults of the DFT code."]}, "run_times": {"this_property": ["r²SCAN single point (16 atoms, 45 k-points, spin-polarised): 41 s on 4 vCPUs (Intel Xeon).", "NumPy and SciPy, dipolar sum over the spin density: 12 s on 4 vCPUs (Intel Xeon).", "r²SCAN single point with force-theorem magnetic anisotropy, continued from the converged state, 2 runs (16 atoms, 45 k-points, 360-point k-mesh for the non-self-consistent bands, spin-polarised): 3.1 to 4.0 min each on 4 vCPUs (Intel Xeon).", "Together these used 32 vCPU-minutes."]}}